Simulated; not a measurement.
{"formula": "Ca3Cu3Zn", "space_group": "Cmcm", "property": "relaxed structure and formation energy", "method": {"name": "r²SCAN", "program": "dft", "known_error": "On alloys and other crystals with few anions or none in our tests, it missed measured formation enthalpies by 0.05 eV per atom and volumes by 1.5% on average. Its competing phases and elements may have used any of our builds. Put on one zero, their energies agreed within 0.13 meV per atom in nine of ten, but about one magnetic run in fifty ended in another state."}, "notes": ["A learned potential took the relaxation's first steps, and DFT finished it. No distortion of lower symmetry was looked for, except any that an order of spins or orbitals brings, so the crystal may be unstable against one.", "The hull is built from a list of measured and predicted phases of these elements, in the same method. Most of those were relaxed by a learned potential and then loosely by DFT, which in a few left the potential's cell as it was.", "In our tests the cohesive energies of 22 transition metals missed by 0.4 eV per atom on average, and a compound carries its elements' errors in proportion.", "The states at the Fermi level are averaged over about 0.1 eV.", "A label such as Ca1 counts that element's sites, in the structure's order.", "The formation energy is relative to fcc Ca, fcc Cu and hcp Zn."], "caution": "Some of these results are doubtful; see the notes after them.", "values": {"formation_energy_eV_per_atom": -0.159, "energy_above_hull_meV_per_atom": 0, "cohesive_energy_eV_per_atom": 2.93, "band_gap_eV": 0.0, "states_at_fermi_level_per_eV_per_atom": 0.51, "unenhanced_sommerfeld_coefficient_mJ_per_K2_per_mol_of_atoms": 1.19, "density_g_per_cm3": 4.15, "volume_Å3_per_atom": 21.51, "magnetic_order": "none", "dimensions_of_bonding": 3, "is_polar": false, "nearest_neighbours_Å": {"Cu–Zn": 2.49, "Cu–Cu": 2.54, "Ca–Cu": 2.92}, "neighbours": {"Ca1": "7 Cu (2 at 2.92, 4 at 3.16 and 1 at 3.30 Å), 2 Zn at 3.36 Å and 6 Ca (2 at 3.62 and 4 at 3.66 Å)", "Ca2": "6 Cu at 3.05 to 3.11 Å, 3 Zn (1 at 3.26 and 2 at 3.49 Å) and 5 Ca (2 at 3.57, 1 at 3.62 and 2 at 3.66 Å)", "Cu1": "2 Cu at 2.54 Å (122° apart) and 7 Ca (2 at 2.92, 4 at 3.05 and 1 at 3.30 Å)", "Cu2": "2 Zn at 2.49 Å, 2 Cu at 2.54 and 2.64 Å and 6 Ca at 3.07 to 3.16 Å", "Zn": "4 Cu at 2.49 Å and 8 Ca (2 at 3.26, 2 at 3.36 and 4 at 3.49 Å) [icosahedron]"}, "lowest_mixture_of_other_formulas": [{"formula": "CaCu", "space_group": "P2_1/m", "share_of_atoms": 0.429, "formation_energy_eV_per_atom": -0.108, "structure_is_from": "the Materials Project"}, {"formula": "Ca3Cu4Zn2", "space_group": "C2/m", "share_of_atoms": 0.321, "formation_energy_eV_per_atom": -0.188, "structure_is_from": "OQMD"}, {"formula": "Ca3Cu2Zn2", "space_group": "Pbcm", "share_of_atoms": 0.25, "formation_energy_eV_per_atom": -0.201, "structure_is_by_analogy": true}], "energy_above_that_mixture_meV_per_atom": -2}, "structure": {"cell": {"a": 4.214, "b": 10.643, "c": 13.43}, "sites": [["Ca", "4c", 0, 0.0113, 0.25], ["Ca", "8f", 0, 0.2755, 0.6053], ["Cu", "4c", 0, 0.3214, 0.25], ["Cu", "8f", 0, 0.4376, 0.0851], ["Zn", "4a", 0, 0, 0]], "relaxed_in": "r²SCAN", "before_relaxation": {"source": "a guess, made by putting other elements into another crystal's structure, and relaxing or resizing it with learned potentials", "space_group": "Cmcm", "cell": {"a": 4.252, "b": 10.507, "c": 13.447}, "sites": [["Ca", "4c", 0, 0.0105, 0.25], ["Ca", "8f", 0, 0.2759, 0.6045], ["Cu", "4c", 0, 0.3207, 0.25], ["Cu", "8f", 0, 0.4364, 0.0851], ["Zn", "4a", 0, 0, 0]]}}, "notes_on_the_results": {"notes": ["Learned potentials relaxed some other structures of this formula and put them higher, and DFT didn't calculate them, so one may still be lower. The nearest is in space group C2/m, and is estimated to lie about 10 meV per atom higher.", "The relaxed crystal is itself among the listed phases, one built by analogy with a form of La₃Cu₃Zn.", "No lower state came from starting with parallel or opposed spins."]}, "run_times": {"relaxation_and_ground_state": ["The learned potential PET-MAD, first guess at the structure, which DFT may not use (14 atoms): 11 s on 4 vCPUs (AMD EPYC).", "r²SCAN single point, 3 runs (14 atoms): from 21 s (180 k-points, light settings) to 81 s (40 k-points, spin-polarised) on 4 vCPUs (Intel Xeon), summing to 2.1 min.", "r²SCAN single point, 9 runs: from 9 s (14 atoms, 324 k-points) to 62 s (28 atoms, 90 k-points, spin-polarised, light settings) on 16 vCPUs, summing to 3.2 min.", "r²SCAN relaxation, 2 runs (14 atoms): 13 s (180 k-points, 6 steps) and 36 s (324 k-points, 4 steps) on 16 vCPUs.", "r²SCAN single point with band energies (14 atoms, 180 k-points, bands at 147 k-points): 52 s on 16 vCPUs (Intel Xeon).", "Together these used 87 vCPU-minutes."]}}